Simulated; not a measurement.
{"formula": "FeV2O6", "space_group": "P4_2nm", "property": "orbital make-up of the electronic states", "method": {"name": "r²SCAN+U (U = 2.5 eV on Fe and 1 eV on V), with Löwdin's projections of the states", "program": "our DFT code", "known_error": "In our tests on eleven compounds of Cr to Ni, VASP's U, which acts on other orbitals than our DFT code's, gave the d states 1 to 9 points more of the valence edge, in one made the lowest empty state another band's, and moved the d states' centre up by up to 0.4 eV and the anion's p down by up to 0.6 in the five where those were compared, while another choice of orbitals often changes a share by 10 to 60% of itself."}, "notes": ["Our DFT code projects the states on free atoms' orbitals, made orthogonal by Löwdin's method, and our own script averages over energy, so counts and shares are approximate.", "A shell's centre is the mean energy of the middle 80% of its filled states, over all its element's atoms, and its marks are the means around their 10% and 90% points. Its count includes its share of the bonds, so a formally empty shell has one too.", "What a shell has below the lowest energy that is counted, as in the 2s bands of N, O and F, is left out, so its count can be short.", "Energies are from the valence-band top, and states are counted down to −12 eV. A shell may have gaps between its marks, so its centre is a mean and needn't be a level. Weight in a distant band can pull a mark far out, and the centre too.", "The U lowers the filled states of the shell that it acts on and raises the empty ones, so these figures depend on its size.", "The shares of the highest filled and the lowest empty state are means over any states that are degenerate with them. Those within 0.3 eV can differ, since a flatter band nearby can outweigh that state.", "The rest of the states lies in shells that aren't named, such as most elements' outer s, or in no orbital, as between the atoms. Most metals' empty p shells aren't projected on, so their neighbours' counts and shares take in part of that weight.", "The remaining notes are on the crystal's structure and ground state.", "In our tests on oxides, the gap in r²SCAN with a U missed measured ones by 0.5 eV on average, and was about as often too wide as too narrow.", "r²SCAN+U can choose the wrong magnetic order, or give one to a crystal that really has none.", "With a U, an order of the d orbitals can distort a crystal far more than it really does."], "caution": "The crystal's structure or ground state is in some doubt; see the notes after the results.", "values": {"filled_shells": {"Fe 3d": {"electrons_per_atom": 5.6, "centre_eV": -6.25, "lower_mark_eV": -7.5, "upper_mark_eV": -2.3}, "V 3d": {"electrons_per_atom": 2.8, "centre_eV": -3.91, "lower_mark_eV": -6.2, "upper_mark_eV": -0.4}, "O 2p": {"electrons_per_atom": 4.9, "centre_eV": -3.52, "lower_mark_eV": -6.1, "upper_mark_eV": -1.2}}, "shares_within_0.3_eV_of_the_valence_band_top_percent": {"V 3d": 71, "O 2p": 23, "Fe 3d": 4, "the rest": 2}, "shares_within_0.3_eV_of_the_conduction_band_bottom_percent": {"V 3d": 76, "O 2p": 14, "Fe 3d": 8, "the rest": 2}, "shares_of_the_highest_filled_state_percent": {"V 3d": 68, "O 2p": 27, "Fe 3d": 3, "the rest": 2}, "shares_of_the_lowest_empty_state_percent": {"V 3d": 85, "O 2p": 6, "Fe 3d": 6, "the rest": 3}}, "structure": {"cell": {"a": 4.504, "c": 8.801}, "sites": [["Fe", "2a", 0, 0, 0], ["V", "2a", 0, 0, 0.3315], ["V", "2a", 0, 0, 0.6578], ["O", "4c", 0.1918, 0.1918, 0.5099], ["O", "4c", 0.206, 0.206, 0.829], ["O", "4c", 0.2081, 0.2081, 0.1737]], "relaxed_in": "r²SCAN+U (U = 2.5 eV on Fe and 1 eV on V)", "starting_structure": "a guess, made by putting other elements into another crystal's structure, and relaxing or resizing it with learned potentials"}, "ground_state": {"method": "r²SCAN+U", "program": "our DFT code", "energy_above_hull_meV_per_atom": 60, "magnetic_order": "antiferromagnetic"}, "notes_on_the_results": {"notes": ["The remaining notes are on the crystal's structure and ground state.", "The crystal's relaxation began in space group P4_2/mnm with 18 atoms in the primitive cell, and didn't keep that symmetry.", "Another structure of this formula, one from the Materials Project in space group C2/c, lies 44 meV per atom below the crystal.", "The electrons with a U may settle in several states, and this is the lowest that a search found in this cell."]}, "run_times": {"this_property": ["Our DFT code, r²SCAN+U single point with density of states (36 atoms, 5×5×5 k-mesh, 10×10×10 k-mesh for the density of states, spin-polarised): 4.0 min on 16 vCPUs (Intel Xeon)."]}}